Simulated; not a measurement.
{"step": "SiCl* → Cl* + Si*", "face": "C49-TiSi₂(021)", "about": "Part of a network of reactions for the thermal atomic layer deposition of TiSi2 on itself. The slab was cut from the crystal at rev-vdW-DF2's lattice (a = 3.537, b = 13.585, c = 3.572 Å), and is 8.6 Å thick, with its lowest 56% of atoms held and Si outermost. In rev-vdW-DF2 it had the lowest surface energy, by only 0.1%, of 34 endings of 9 low-index faces that aren't polar, each in its smallest cell, at chemical potentials midway between those of the film's equilibria with its two neighbouring solids. In rev-vdW-DF2's tests of this slab with Cl, CO and an adatom, a finer k-mesh than the energies' moved an energy of adsorption by up to 0.010 eV (0.7%), a wider cell (where the site was the same) by 0.01 eV (0.8%), and more held layers by 0.04 eV (3.3%), where the percentages are of those energies' mean size. By rev-vdW-DF2's static energies this ending would take up more Si even at the film's Si-poor limit, so a lone fragment here binds to a face that would probably be partly covered. The solid TiSi2 of a cycle's reactions is the usual form, against which this one's static energy is -0.015 eV an atom in rev-vdW-DF2. The film is taken to be this form of the crystal, though it may grow in another, or be amorphous.", "method": "Plane-wave PAW DFT in our DFT code. rev-vdW-DF2 made the structures and vibrations, from starts that learned potentials proposed, and r²SCAN+rVV10, optB88-vdW and RPBE are single points on those structures. optB88-vdW is close kin to rev-vdW-DF2, so their agreement shows little, and RPBE has no dispersion, so it binds large fragments too weakly. A star marks what is adsorbed. Each fragment is alone in its cell on a clean face, where a film that grows is crowded and rough. Energies are electronic, with no zero-point energy unless they say so. The slab is Ti30Si60, with its lowest 50 atoms held, in a cell of 1.36 nm² by 25 Å, with a dipole correction. Its k-mesh is 2×2 shifted for structures and 3×3 for energies, which are extrapolated from a Gaussian smearing of 0.2 eV. Each energy had a search for lower electronic states. rev-vdW-DF2's also tested for a magnet, and the other methods have spin only where it found one. Wavenumbers are with the slab held still, so by the reduced mass the stretch of a bond to one of its atoms is too low, by up to about half where that atom is much the lighter. Reactants and products are each at their lowest found, and apart, from runs that aren't among those timed here. Atoms count as bonded within 1.22 times the sum of their covalent radii plus 0.1 Å, and hollows of different stacking aren't told apart.", "search": "The learned potential PET-MAD began 18 scans and 40 guesses with the bonds half made, and refined the lowest, which it also tried at 24 other places. Another learned potential climbed from 32 copies of the lowest tops. DFT tried 2 of the lowest paths, and a lower one may exist. Moves between sites and conformers are taken to be faster than the step. One calculator jumped between all these structures, which is the likely cause of any warning on its trajectory's energy.", "known_errors": ["Against 15 barriers of small molecules on Ru, Rh, Ir and NiAl, derived from measurements (three are those of functionals that match molecular beams, one of them RPBE), the mean absolute error was 0.41 eV (46% of the mean size) in rev-vdW-DF2, 0.50 (55%) in r²SCAN+rVV10, 0.35 (39%) in optB88-vdW and 0.16 (18%) in RPBE. On average rev-vdW-DF2 put the 7 from the gas 0.56 eV (77%) too low, the 5 splittings on the surface 0.29 eV (31%) too low and the 3 recombinations 0.28 eV (22%) too high. In rev-vdW-DF2, 29 differences between them of over 0.2 eV (0.87 on average) were 58% off, and 86% had the right sign. So rev-vdW-DF2 missed our pass mark (0.2 eV and 25%, with differences under 50% off and 85% right in sign). RPBE met it. Trends between faces are barely tested. No measured case had a halogen, a precursor or a large ligand, or was on Mo or a silicide.", "A random 162 steps were searched again on PET-MAD alone, about three times as hard and from another seed. In rev-vdW-DF2 its top was over 0.1 eV lower (about 14% of a typical barrier) in 24, and that much higher in 11. Only 10 of the lower ones were converged saddles that lead to the products, and those were at most 0.5 eV lower.", "As a test of the program alone, VASP made r²SCAN+rVV10 single points on the same structures for 1099 steps of smaller fragments without spin. Its barriers differed from our DFT code's by a mean 0.004 eV (0.6% of their mean size), and by at most 0.03."], "outcome": "The top is a saddle that was converged on DFT's forces, with a negative curvature along its mode. DFT relaxations from its two sides gave the structures before and after it. Those could stop at 0.05 eV/Å, so either may be a shelf and no true minimum.", "top_above_the_reactants_eV": {"rev-vdW-DF2": 0.71, "r²SCAN+rVV10": 0.82, "optB88-vdW": 0.74, "RPBE": 0.78, "range": "0.11 eV, 14% of their mean size (0.11 eV without RPBE)"}, "reaction_energy_eV": {"rev-vdW-DF2": -0.18, "r²SCAN+rVV10": -0.22, "optB88-vdW": -0.23, "RPBE": 0.05, "range": "0.28 eV, 165% of their mean size (0.05 eV without RPBE)", "signs": "differ, but only by RPBE's"}, "rates": {"about": "By transition-state theory, at kT/h over the highest in free energy of the top and the two sides, with no tunnelling, diffusion or count of equivalent paths. Where two fragments meet, a constant is per site, and is to be multiplied by both coverages. The adsorbate's atoms vibrate harmonically on a rigid slab, with imaginary modes and those under 50 cm⁻¹ raised to that, which understates the entropy of what is loosely bound.", "°C": [200, 300, 400], "forward": {"rev-vdW-DF2_zero_point_change_to_the_top_eV": -0.02, "rev-vdW-DF2_prefactor_over_the_top_at_300_°C_per_s": "2.5e+12", "log10_rate_constant_per_s": {"rev-vdW-DF2": [5.0, 6.3, 7.2], "r²SCAN+rVV10": [3.9, 5.4, 6.4], "optB88-vdW": [4.7, 6.0, 7.0], "RPBE": [4.3, 5.7, 6.7], "range": [1.1, 0.9, 0.8], "range_without_RPBE": [1.1, 0.9, 0.8]}}, "backward": {"rev-vdW-DF2_zero_point_change_to_the_top_eV": -0.02, "rev-vdW-DF2_prefactor_over_the_top_at_300_°C_per_s": "3.3e+12", "log10_rate_constant_per_s": {"rev-vdW-DF2": [3.2, 4.8, 6.0], "r²SCAN+rVV10": [1.7, 3.6, 4.9], "optB88-vdW": [2.3, 4.1, 5.4], "RPBE": [5.0, 6.3, 7.2], "range": [3.3, 2.7, 2.3], "range_without_RPBE": [1.5, 1.2, 1.1]}}}, "in_rev-vdW-DF2": {"apart": {"SiCl*": "Si to 4 Si and 2 Ti", "Cl*": "Cl to 1 Si and 1 Ti", "Si*": "Si to 2 Si and 2 Ti"}, "along_the_path": {"before": {"eV_against_the_top_on_the_structures_mesh": -0.71, "parting_Si1–Cl2_Å": 2.09, "bonded": "Si to 4 Si and 2 Ti"}, "top": {"eV_against_the_top_on_the_structures_mesh": 0.0, "parting_Si1–Cl2_Å": 2.57, "bonded": "Si to 4 Si and 2 Ti; Cl to 1 Si"}, "after": {"eV_against_the_top_on_the_structures_mesh": -0.26, "parting_Si1–Cl2_Å": 3.56, "bonded": "Si to 4 Si and 2 Ti; Cl to 1 Si"}}, "at_the_top": {"bonds_to_the_slab_Å": {"Si1–Si(s)": [2.55, 2.55, 2.58, 2.67], "Si1–Ti(s)": [2.62, 2.62], "Cl2–Si(s)": [2.37]}, "own_bonds_Å": {"Si1–Cl2": 2.57}, "bader_charge_e": -0.65, "bader_charges_e": {"Si1": -0.03, "Cl2": -0.62}, "work_function_eV": {"clean": 4.95, "with_it": 4.98}, "d_band_centre_of_the_bonded_atoms_when_clean_eV": 1.01, "largest_move_of_a_slab_atom_Å": 0.15, "wavenumbers_cm-1": "99i 66 148 199 239 251", "structure_Å": "Si1 0.00 0.00 0.54; Cl2 1.20 1.38 2.35; Si(s) -0.58 -0.66 -1.98; Ti(s) -0.72 1.89 -1.12; Ti(s) 1.97 -0.45 -1.12; Si(s) -2.38 -0.13 -0.36; Si(s) 0.20 -2.38 -0.36; Si(s) 1.67 1.92 0.09"}}, "run_times": ["a search for a fragment's poses with the learned potential PET-MAD (92 atoms): 166 s on 16 vCPUs (AMD EPYC).", "a search for a step's saddles with the learned potential PET-MAD (92 atoms): 369 s on 16 vCPUs (AMD EPYC).", "rev-vdW-DF2 search for a saddle and its ends in our DFT code, with the learned potential PET-MAD choosing the steps (92 atoms): 603 s on 16 vCPUs (Intel Xeon).", "rev-vdW-DF2 relaxation of a slab in our DFT code (90 atoms): 52 s on 16 vCPUs (Intel Xeon).", "rev-vdW-DF2 single point on a slab in our DFT code, with a search for lower electronic states, 3 runs (90 to 92 atoms): 31 to 801 s each on 16 vCPUs (AMD EPYC, Intel Xeon).", "r²SCAN+rVV10 single point on a slab in our DFT code, with a search for lower electronic states, 2 runs (90 to 92 atoms): 119 to 451 s each on 16 vCPUs (AMD EPYC, Intel Xeon).", "optB88-vdW single point on a slab in our DFT code, with a search for lower electronic states, 2 runs (90 to 92 atoms): 33 to 72 s each on 16 vCPUs (AMD EPYC, Intel Xeon).", "RPBE single point on a slab in our DFT code, with a search for lower electronic states, 2 runs (90 to 92 atoms): 44 to 116 s each on 16 vCPUs (AMD EPYC, Intel Xeon).", "searches for saddles and their ends with a learned potential, and not DFT (92 atoms): 15 s on one shared H100.", "rev-vdW-DF2 force constants of an adsorbate by finite differences in our DFT code (92 atoms): 272 s on 16 vCPUs (AMD EPYC)."]}